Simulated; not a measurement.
{"formula": "Na2MnTi2Se6", "space_group": "C2/m", "property": "refractive index and optical absorption", "method": {"name": "r²SCAN by independent particles, moved to HSE06's gap, without excitons, local fields, phonons or spin–orbit coupling", "program": "dft", "known_error": "We have no test on magnets, and in our tests on 54 other crystals with direct gaps over 1.2 eV, it missed the refractive index measured below the gap by 3% on average."}, "notes": ["HSE06 can hold up moments and open a false gap in a compound that is really a metal, as many with one d electron or a mixed valence are.", "The onsets share the error of HSE06's gap. In our tests on 44 magnetic insulators of 3d metals, HSE06 missed the measured gap, mostly an edge of absorption, by 0.7 eV on average, and was usually too wide.", "Coordinates of k are in the reciprocal axes of the conventional cell.", "The remaining notes are on the crystal's structure and ground state.", "r²SCAN can choose the wrong magnetic order, or give one to a crystal that really has none."], "caution": "Some of these results are doubtful; see the notes after them.", "structure": {"cell": {"a": 6.444, "b": 11.285, "c": 7.296, "beta": 106.88}, "sites": [["Na", "4g", 0, 0.162, 0], ["Mn", "2c", 0, 0, 0.5], ["Ti", "4h", 0, 0.3324, 0.5], ["Se", "4i", 0.2768, 0, 0.2916], ["Se", "8j", 0.241, 0.1726, 0.7096]], "relaxed_in": "r²SCAN", "starting_structure": "a calculated one from the Alexandria database"}, "values": {"refractive_index_at_long_wavelengths": 3.38, "electronic_permittivity": 11.4, "refractive_index_at_589_nm": 2.8, "refractive_index_at_589_nm_by_polarisation": {"along b": 2.79, "at 8° from a": 2.82, "nearly perpendicular to the ab plane": 2.92}, "birefringence_at_long_wavelengths": 1.172, "birefringence_at_589_nm": 0.128, "abbe_number": null, "onset_of_direct_absorption_at_1_per_μm_eV": 1.02, "onset_above_band_gap_eV": 0.08, "onset_of_direct_absorption_at_10_per_μm_eV": 1.05, "direct_absorption_at_589_nm_per_μm": 21, "efficiency_of_an_ideal_solar_cell_0.5_μm_thick_by_direct_absorption_percent": 28.3}, "ground_state": {"method": "r²SCAN", "program": "dft", "energy_above_hull_meV_per_atom": 1, "magnetic_order": "ferromagnetic"}, "notes_on_the_results": {"notes": ["Every transition is moved up by 0.69 eV, which makes the least direct gap 1.02 eV, as in HSE06. The band gap in HSE06 is 0.94 eV, and without a phonon or the flip of a spin nothing is absorbed between the two.", "The transition across r²SCAN's least direct gap, at the zone-boundary point k = (0.5, 0.5, 0), is weak: its Kane energy 2|p|²/m is 0.48 eV, as a mean over polarisations. The first transition at that point whose mean Kane energy is 1 eV or more lies 1.96 eV higher. But absorption is strong just above that gap, so the transition across the least direct gap doesn't describe the edge.", "Some polarisation reaches 1 per μm at 1.02 eV, and at 1.42 eV all of them do, a spread of 0.40 eV. The first polarisation lies along b and the last perpendicular to the ab plane, 90° apart.", "Up to 8 eV, the mean ε₂, smoothed by 0.1 eV, has peaks of 9.3 at 1.4 eV, 7.7 at 3.0 eV and 8.5 at 4.5 eV.", "Light of 589 nm lies above the direct gap, so the index there is the real part of a complex one, which we haven't tested and which can change fast with the wavelength. The mean index doesn't rise from 656 nm to 486, where it is 2.93 and 2.91, so it has no Abbe number.", "Sunlight (AM1.5G) offers 51.5 mA/cm² above the band gap of 0.94 eV, of which a film 500 nm thick on a mirror, with no reflection at its front, absorbs 47.3 by direct transitions. With only the radiative loss of a perfect absorber with that gap, a film's efficiency would be 28.3%. That is as uncertain as the absorption near the edge.", "The shift exceeds the gap that it corrects, so the strength of the absorption near the edge is uncertain. Where that absorption is strong, the index is uncertain too, even at long wavelengths. In a magnet one shift for all transitions is crude, and those within an ion's own shell, which colour many such crystals, are missing.", "The remaining notes are on the crystal's structure and ground state.", "Without a U, the gap in r²SCAN of a compound with moments on an open d shell can be several times too narrow."]}, "run_times": {"this_property": ["HSE06 single point with band energies (11 atoms, 30 k-points, bands at 8 k-points, spin-polarised): 58 s on 16 vCPUs (Intel Xeon).", "PBEsol+U single point (11 atoms, 12 k-points, spin-polarised): 8 s on 4 vCPUs (Intel Xeon).", "HSE06 single point (11 atoms, 30 k-points, spin-polarised): 28 s on 16 vCPUs (Intel Xeon).", "r²SCAN single point with independent-particle optics (11 atoms, 180 k-points, 142 bands, k·p interpolation between the k-points, spin-polarised): 73 s on 16 vCPUs (Intel Xeon).", "r²SCAN single point with independent-particle optics (11 atoms, 180 k-points, 1 k-point for the optics, 30 empty bands, spin-polarised): 25 s on 16 vCPUs (AMD EPYC).", "Together these used 50 vCPU-minutes."]}}